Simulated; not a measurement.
{"formula": "SrAuZnGa2", "space_group": "I-4m2", "property": "optical response and colour of a metal", "method": {"name": "r²SCAN", "program": "dft", "known_error": "In our tests on 21 metals, its reflectance near 633 nm missed the measured one by 4 percentage points in the median, but by 19 to 28 in copper, TiN and AuAl₂, and in an earlier test by 38 in VN."}, "notes": ["The spectrum is that of independent particles, without local fields or spin–orbit coupling. The free electrons' damping isn't calculated, but taken as 0.1 eV. The transitions between bands are smeared by 0.1 eV, and their lifetimes, which would smooth peaks and dips, are left out.", "A reflectance is a flat surface's at normal incidence, and the colour is that of its mirror reflection in daylight. They and ε are means over polarisations. The film is free-standing and has that mean ε, and the sunlight is AM1.5G. The sphere is far smaller than the wavelength, and a value for a range is a mean over photon energy. The dip is the lowest clear local minimum from 390 to 750 nm, and its place is only rough.", "r²SCAN puts the filled d bands of Au too high, so any transitions from them begin too low, in a true metal by some tenths of an eV.", "The lowest plasmon is taken as the first energy at which ε₁ rises through zero with an ε₂ under 2, or under 5 if that zero is sharp. The strongest peak of energy loss can lie far higher. Over 8 eV ε₁ often grazes zero, so the plasmon can be many eV wide, and another zero could have counted. Its energy hasn't been tested against measurement."], "structure": {"cell": {"a": 4.433, "c": 10.591}, "sites": [["Sr", "2a", 0, 0, 0], ["Au", "2c", 0, 0.5, 0.25], ["Zn", "2d", 0, 0.5, 0.75], ["Ga", "4e", 0, 0, 0.3781]], "relaxed_in": "r²SCAN", "starting_structure": "a calculated one from the Alexandria database"}, "values": {"unscreened_plasma_energy_of_free_electrons_eV": 5.96, "least_unscreened_plasma_energy_over_polarisations_eV": 5.85, "polarisation_of_plasmon_and_onset": "none, as they are those of the mean ε", "lowest_plasmon_eV": 12.09, "interband_onset_eV": null, "reflectance_percent": {"450 nm": 50, "550 nm": 57, "633 nm": 58, "650 nm": 58}, "permittivity_at_633_nm": {"ε1": -3.9, "ε2": 15}, "dip_in_reflectance": {"wavelength_nm": 390, "reflectance_percent": 46}, "interband_ε2": {"0.5 eV": 56, "0.75 eV": 32, "1 eV": 17, "1.25 eV": 16, "1.5 eV": 15, "2 eV": 14, "3 eV": 9.0, "5 eV": 5.7}, "plasmonic_quality_−ε1/ε2_at_633_nm": 0.27, "colour_CIELAB": {"L*": 80, "a*": -5, "b*": 5, "C*": 7}, "sunlight_absorbed_by_an_opaque_piece_percent": 35, "daylight_through_a_10_nm_film_percent": 28, "width_of_hyperbolic_range_eV": 0.0, "absorption_of_a_small_sphere_in_water_um2_per_um3": {"400 to 700 nm": 23, "700 to 1350 nm": 5.7}, "mean_interband_ε2_from_800_to_2500_nm": 25}, "ground_state": {"method": "r²SCAN", "program": "dft", "energy_above_hull_meV_per_atom": 33, "magnetic_order": "none"}, "notes_on_the_results": {"notes": ["The free electrons' plasma energy is 5.96 eV (5.8 across c and 6.2 along c). With the transitions between bands, the lowest plasmon lies at 12.09 eV, where the mean ε₁ rises through zero and ε₂, with the free electrons' part, is 0.85.", "The mean ε₂ of the transitions between bands is already over 1 at 0.3 eV, the lowest energy that is looked at, so no onset is given. A clear window, in which it stays under 1 just above the plasmon, is looked for only where the plasmon lies under 5 eV.", "At 633 nm, depending on the polarisation, it reflects 54% across c and 64% along c, a contrast of 9 points by the unrounded values.", "The absorption of a small sphere of it in water has no strong, clear peak between 0.5 and 5 eV, but rises to 84 μm² per μm³ by 5 eV. The sphere's plasmon needs ε₁ near −3.5 and a small ε₂.", "From 2.73 eV to 3.14 eV, ε₁ is negative for one polarisation and positive for another, and that is the widest of several such stretches. But to count as hyperbolic it has to be larger in size than ε₂ in both, and no such range is 0.05 eV wide. Within that stretch it comes nearest at 2.80 eV, where ε is −5.9 + 11i across c and 0.45 + 7.0i along c."]}, "run_times": {"this_property": ["r²SCAN single point with independent-particle optics (5 atoms, 576 k-points, 71 bands, k·p interpolation between the k-points): 53 s on 4 vCPUs (AMD EPYC)."]}}